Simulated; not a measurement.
{"series": "Loss of SiH3 from M(SiH3)2 as a radical, in the gas", "what_changes": "the central atom, M", "about": "These values are gathered from the members' own records, and the series may have further members that aren't given here. A pair of members is compared in the methods that have both. The methods disagree on it if two put it in opposite orders, each by more than any stated margin, and it's otherwise too close to tell if one is within that margin. Signs are counted likewise. A percentage is null where the mean size is within the margin. Agreement between methods doesn't show that they're right.", "quantities": [{"quantity": "the reaction's enthalpy at 298 K, in kJ/mol", "methods_and_checks": ["Single points, in Gaussian bases, on PBE0-D3(BJ) structures, with shared vibrational and spin–orbit terms. CCSD(T) is in a triple-zeta basis, with MP2's correction to quadruple zeta. A member may never have been made. The check that follows covers only the members that are marked as within it. On 36 measured main-group bond enthalpies (nearly all to H, halogens or alkyls, and none of them to Ga or In), ωB97M-V is off by a mean of 10 kJ/mol (3.1%), and passes the marks that were set beforehand."], "members": [{"member": "Mg(SiH3)2", "ωB97M-V": 249.0, "PBE0-D3(BJ)": 234.3, "r²SCAN-D4": 224.7, "ωB97M(2)": 241.5, "CCSD(T)": 246.4}, {"member": "Zn(SiH3)2", "note": "It's within the check.", "ωB97M-V": 280.3, "PBE0-D3(BJ)": 266.6, "r²SCAN-D4": 261.2, "ωB97M(2)": 280.5, "CCSD(T)": 283.3}, {"member": "Se(SiH3)2", "note": "It's within the check.", "ωB97M-V": 317.7, "PBE0-D3(BJ)": 313.9, "r²SCAN-D4": 304.8, "ωB97M(2)": 324.7, "CCSD(T)": 319.4}, {"member": "Te(SiH3)2", "note": "It's within the check. Te(SiH3) has a degenerate ground state, whose spin–orbit lowering (about 21 kJ/mol to first order) is treated only roughly, and may be missed in part or wholly. Every method shares that error.", "ωB97M-V": 261.9, "PBE0-D3(BJ)": 261.6, "r²SCAN-D4": 249.5, "ωB97M(2)": 269.1, "CCSD(T)": 263.6}], "agreement": {"margin": 4.0, "all methods": {"on_each_member's_sign": {"agree": 4, "disagree": 0}, "on_each_pair's_order": {"agree": 6, "disagree": 0}}, "PBE0-D3(BJ) against ωB97M-V": {"on_each_member's_sign": {"agree": 4, "disagree": 0}, "on_each_pair's_order": {"agree": 6, "disagree": 0}, "mean_difference": -8.12, "mean_absolute_difference_as_percent_of_the_mean_size": 2.9, "mean_absolute_difference_in_changes_between_members_as_percent_of_their_mean_size": 23.7}, "r²SCAN-D4 against ωB97M-V": {"on_each_member's_sign": {"agree": 4, "disagree": 0}, "on_each_pair's_order": {"agree": 6, "disagree": 0}, "mean_difference": -17.2, "mean_absolute_difference_as_percent_of_the_mean_size": 6.2, "mean_absolute_difference_in_changes_between_members_as_percent_of_their_mean_size": 18.7}, "ωB97M(2) against ωB97M-V": {"on_each_member's_sign": {"agree": 4, "disagree": 0}, "on_each_pair's_order": {"agree": 6, "disagree": 0}, "mean_difference": 1.73, "mean_absolute_difference_as_percent_of_the_mean_size": 2.0, "mean_absolute_difference_in_changes_between_members_as_percent_of_their_mean_size": 22.7}, "CCSD(T) against ωB97M-V": {"on_each_member's_sign": {"agree": 4, "disagree": 0}, "on_each_pair's_order": {"agree": 6, "disagree": 0}, "mean_difference": 0.95, "mean_absolute_difference_as_percent_of_the_mean_size": 0.8, "mean_absolute_difference_in_changes_between_members_as_percent_of_their_mean_size": 7.5}}}, {"quantity": "the length of the bond that breaks, in Å", "methods_and_checks": ["Relaxed in PBE0-D3(BJ), in the DFT code. On 33 measured gas-phase bond lengths, PBE0-D3(BJ) is off by a mean of 0.009 Å (0.5%), and passes the marks that were set beforehand."], "members": [{"member": "Mg(SiH3)2", "PBE0-D3(BJ)": 2.58}, {"member": "Zn(SiH3)2", "PBE0-D3(BJ)": 2.373}, {"member": "Se(SiH3)2", "PBE0-D3(BJ)": 2.276}, {"member": "Te(SiH3)2", "PBE0-D3(BJ)": 2.493}]}]}